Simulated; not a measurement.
{"formula": "Pt2AuZn", "space_group": "R-3m", "property": "optical response and colour of a metal", "method": {"name": "r²SCAN", "program": "dft", "known_error": "In our tests on 21 metals, its reflectance near 633 nm missed the measured one by 4 percentage points in the median, but by 19 to 28 in copper, TiN and AuAl₂, and in an earlier test by 38 in VN."}, "notes": ["The spectrum is that of independent particles, without local fields or spin–orbit coupling. The free electrons' damping isn't calculated, but taken as 0.1 eV. The transitions between bands are smeared by 0.1 eV, and their lifetimes, which would smooth peaks and dips, are left out.", "A reflectance is a flat surface's at normal incidence, and the colour is that of its mirror reflection in daylight. They and ε are means over polarisations. The film is free-standing and has that mean ε, and the sunlight is AM1.5G. The sphere is far smaller than the wavelength, and a value for a range is a mean over photon energy.", "r²SCAN puts the filled d bands of Au too high, so any transitions from them begin too low, in a true metal by some tenths of an eV.", "The lowest plasmon is taken as the first energy at which ε₁ rises through zero with an ε₂ under 2, or under 5 if that zero is sharp. The strongest peak of energy loss can lie far higher. Over 8 eV ε₁ often grazes zero, so the plasmon can be many eV wide, and another zero could have counted. Its energy hasn't been tested against measurement."], "values": {"unscreened_plasma_energy_of_free_electrons_eV": 7.13, "least_unscreened_plasma_energy_over_polarisations_eV": 6.09, "polarisation_of_plasmon_and_onset": "across c", "lowest_plasmon_eV": 22.3, "interband_onset_eV": null, "reflectance_percent": {"450 nm": 49, "550 nm": 60, "633 nm": 68, "650 nm": 68}, "permittivity_at_633_nm": {"ε1": -11, "ε2": 14}, "interband_ε2": {"0.5 eV": 40, "0.75 eV": 46, "1 eV": 27, "1.25 eV": 19, "1.5 eV": 19, "2 eV": 13, "3 eV": 11, "5 eV": 6.7}, "plasmonic_quality_−ε1/ε2_at_633_nm": 0.76, "colour_CIELAB": {"L*": 82, "a*": 2, "b*": 11, "C*": 11}, "sunlight_absorbed_by_an_opaque_piece_percent": 31, "daylight_through_a_10_nm_film_percent": 32, "width_of_hyperbolic_range_eV": 0.0, "absorption_of_a_small_sphere_in_water_um2_per_um3": {"400 to 700 nm": 22, "700 to 1350 nm": 4.0}, "mean_interband_ε2_from_800_to_2500_nm": 30}, "structure": {"cell": {"a": 2.822, "c": 26.812}, "sites": [["Pt", "6c", 0, 0, 0.2422], ["Au", "3a", 0, 0, 0], ["Zn", "3b", 0, 0, 0.5]], "relaxed_in": "r²SCAN", "starting_structure": "a calculated one from the Alexandria database"}, "ground_state": {"method": "r²SCAN", "program": "dft", "energy_above_hull_meV_per_atom": 61, "magnetic_order": "none"}, "notes_on_the_results": {"notes": ["The free electrons' plasma energy is 7.13 eV (7.6 across c and 6.1 along c). The plasmon is given for light polarised across c, where the crystal conducts best. That polarisation's ε₁ first rises through zero at 4.09 eV, but with an ε₂ of 7.2 that is too damped to count as a plasmon. The lowest zero that is sharp, or has little loss, is the plasmon at 22.30 eV.", "Up to 8 eV, the mean ε₂ of the transitions between bands has a local peak of 50 at 0.6 eV. For light polarised across c, the ε₂ of the transitions between bands is already over 1 at 0.3 eV, the lowest energy that is looked at, so no onset is given. A clear window, in which it stays under 1 just above the plasmon, is looked for only where the plasmon lies under 5 eV.", "At 633 nm, depending on the polarisation, it reflects 70% across c and 63% along c, a contrast of 7 points.", "The absorption of a small sphere of it in water has no strong, clear peak between 0.5 and 5 eV, but rises to 62 μm² per μm³ by 5 eV. The sphere's plasmon needs ε₁ near −3.5 and a small ε₂.", "From 4.09 eV to 6.15 eV, ε₁ is negative for one polarisation and positive for another, and that is the widest of several such stretches. But to count as hyperbolic it has to be larger in size than ε₂ in both, and no such range is 0.05 eV wide. Within that stretch it comes nearest at 4.92 eV, where ε is 0.80 + 6.9i across c and −0.95 + 6.2i along c."]}, "run_times": {"this_property": ["r²SCAN single point with independent-particle optics (4 atoms, 1,024 k-points, 66 bands, k·p interpolation between the k-points): 61 s on 4 vCPUs (AMD EPYC)."]}}